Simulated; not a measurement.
{"formula": "La2CoPtN", "space_group": "P4/mmm", "property": "Bader charges", "method": {"name": "r²SCAN, with Bader's analysis of the density", "program": "our DFT code", "known_error": "In our tests on over 100 crystals, our DFT code's and VASP's mean charges of an element differed by 0.01 e in the median, and by about 0.3 e at most, in perchlorates, where our DFT code's match a calculation with all the electrons."}, "notes": ["A Bader charge is not an oxidation state: in a salt it's usually smaller, and in an alloy it also counts how the atoms share the space.", "Our own script averages the atoms' charges, and gives any maximum of the density on a bond between two like atoms of a non-metal or metalloid to those atoms.", "Electrons between the atoms, as in an electride, count as an atom's unless the density has a maximum there.", "The values leave out spin–orbit coupling.", "The remaining notes are on the crystal's structure and ground state.", "r²SCAN can give a metal moments that are too large, or that the real one lacks, and can choose the wrong order.", "r²SCAN puts the magnetic metals Cr, Fe and Co too low in energy beside many of their compounds, so this crystal's energy above the hull may be too high."], "values": {"mean_charges_e": {"La": 1.57, "Co": 0.1, "Pt": -1.62, "N": -1.61}, "mean_basin_volumes_Å3": {"La": 20.6, "Co": 15.8, "Pt": 29.8, "N": 12.0}}, "structure": {"cell": {"a": 5.198, "c": 3.655}, "sites": [["La", "2e", 0, 0.5, 0.5], ["Co", "1a", 0, 0, 0], ["Pt", "1c", 0.5, 0.5, 0], ["N", "1b", 0, 0, 0.5]], "relaxed_in": "r²SCAN", "starting_structure": "a calculated one from the Alexandria database"}, "ground_state": {"method": "r²SCAN", "program": "our DFT code", "energy_above_hull_meV_per_atom": 135, "magnetic_order": "antiferromagnetic"}, "run_times": {"this_property": ["Our DFT code, r²SCAN single point with Bader charges (10 atoms, 512 k-points, spin-polarised): 73 s on 16 vCPUs (Intel Xeon)."]}}